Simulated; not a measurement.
{"formula": "AgB4O6F", "space_group": "C2", "property": "surface energy and band edges", "of": {"face": "(0 0 1)", "termination": "O, with BO at 0.19 Å beneath it as cut"}, "method": {"name": "r²SCAN on a slab, with HSE06 for the band edges that are marked so", "program": "dft", "known_error": "In our tests on ten faces, ionisation energies were on average 0.4 eV off in HSE06 and 0.8 in r²SCAN, and up to 1.1 and 1.7 too low (MgO), and seven faces' affinities 0.3 and 0.4 eV off on average, and up to 0.9 and 1.2; the surface energy is untested."}, "notes": ["Layers, chains or molecules can stay where the learned potential left them, with forces under the limit, so the outer atoms' moves are unsure.", "The cut breaks only long contacts, 5.3 Ag–O (2.87 Å) per nm², for the two new faces together.", "The slab is bare and stoichiometric. A learned potential (PET-OMat) chose its cut and starting positions, from which r²SCAN relaxed it, with its middle held. A reconstruction may have been missed.", "The remaining notes are on the crystal's structure and ground state.", "r²SCAN puts Cu's and Ag's filled d levels too high, so such a compound's gap is typically 0.8 to 1.5 eV too narrow, and can close."], "caution": "Some of these results are doubtful; see the notes after them.", "values": {"surface_energy_J_per_m2": 0.092, "ionisation_energy_eV": 6.29, "electron_affinity_eV": 2.28, "ionisation_energy_hse06_eV": 7.36, "electron_affinity_hse06_eV": 1.85, "gap_at_face_eV": 4.01, "tensile_surface_stress_averaged_over_directions_N_per_m": 0.2, "outer_atoms_move_out_from_slab_middle_A": {"O": -0.04}}, "structure": {"cell": {"a": 11.402, "b": 6.558, "c": 7.847, "beta": 109.31}, "sites": [["Ag", "4c", 0.1473, 0, 0.2229], ["B", "4c", 0.0604, 0.3124, 0.8246], ["B", "4c", 0.0968, 0.6654, 0.7868], ["B", "4c", 0.12, 0.5416, 0.2919], ["B", "4c", 0.1935, 0.0142, 0.8103], ["O", "4c", 0.0259, 0.7049, 0.2621], ["O", "4c", 0.0622, 0.3484, 0.2103], ["O", "4c", 0.0995, 0.1132, 0.8526], ["O", "4c", 0.1419, 0.468, 0.8283], ["O", "4c", 0.1873, 0.8058, 0.7982], ["O", "4c", 0.2127, 0.617, 0.2182], ["F", "4c", 0.1742, 0.5094, 0.4796]], "relaxed_in": "r²SCAN", "starting_structure": "a guess, made by putting other elements into another crystal's structure, and relaxing or resizing it with learned potentials", "slab": {"atoms": 72, "thickness_A": 22.2, "surface_cell": {"a": 6.56, "b": 6.58, "gamma": 119.9}}}, "ground_state": {"method": "r²SCAN", "program": "dft", "energy_above_hull_meV_per_atom": 1, "magnetic_order": "none"}, "notes_on_the_results": {"notes": ["The face is weakly bound and r²SCAN lacks long-range dispersion forces, so its surface energy may be too low.", "Another cut of this face gives 0.11 J/m²."]}, "run_times": {"this_property": ["The learned potential PET-OMat, first guess at the structure, which DFT may not use (24 atoms): 17 s on 4 vCPUs (Intel Xeon).", "The learned potential PET-OMat, screening and relaxations of candidate slabs (at most 128 atoms, 12 faces): 13 min on 16 vCPUs (AMD EPYC).", "r²SCAN relaxation in a fixed cell, 4 runs (9 k-points, cell with vacuum): from 25 s (48 atoms, 8 steps) to 46 s (48 atoms, 15 steps) on 16 vCPUs (AMD EPYC), summing to 2.4 min.", "r²SCAN single point, 4 runs (16 k-points, cell with vacuum): from 17 s (48 atoms) to 27 s (72 atoms) on 16 vCPUs (AMD EPYC), summing to 82 s.", "r²SCAN single point, 3 runs: from 16 s to 21 s (both of those: 48 atoms, 4 k-points, cell with vacuum) on 4 vCPUs (AMD EPYC), summing to 58 s.", "r²SCAN single point with band energies, 2 runs (72 atoms, 16 k-points, bands at 13 k-points, cell with vacuum): 37 to 39 s each on 16 vCPUs (AMD EPYC).", "r²SCAN single point with band energies, 2 runs (24 atoms, bands at 1 k-point): 15 s (3×3×3 k-mesh) and 18 s (30 k-points) on 4 vCPUs (AMD EPYC).", "HSE06 single point with band energies (24 atoms, 3×3×3 k-mesh, bands at 2 k-points): 21 s on 16 vCPUs (AMD EPYC).", "HSE06 single point, 2 runs (48 atoms, 4 k-points, cell with vacuum): 28 to 30 s each on 16 vCPUs (AMD EPYC).", "Together these used 5.3 vCPU-hours.", "These runs were for 2 cuts of its faces together."]}}